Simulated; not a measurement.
{"material": "amorphous B₃₉N₂₇H₂₃Si₁₁ at 2.801 g/cm³", "nominal_atomic_percent": {"B": 39.0, "H": 23.0, "N": 27.0, "Si": 11.0}, "how_its_cells_were_made": "Learned potentials (NEPs) cooled 6 melts of about 120 atoms (starting temperature 3600 to 4000 K) at 8.3 to 130 K/ps, at the stated density. Of several coolings of each, the amorphous one of lowest energy was annealed by the learned potential PET-MAD. The amorphous ones were 6 from NEP89. VASP, in r²SCAN+rVV10 without spin, then relaxed each glass's atoms at 0 K. Springs hindered gas molecules from forming while it was hot, and where there is Si they also hinder any O from bonding to C or H. The density is an input. So fast a quench leaves far more dangling bonds than a real film has, and the composition may really crystallise or unmix.", "cell": "Number 1 of 6. One cell's values scatter about the glass's.", "atoms_in_the_cell": {"B": 47, "H": 28, "N": 33, "Si": 13}, "structure": {"method": "A learned potential's quench, last relaxed in r²SCAN+rVV10 by our DFT code.", "cubic_cell_side_angstrom": 9.316, "positions_angstrom": {"B": [[4.62, 0.09, 2.54], [3.17, 6.16, 1.88], [5.25, 0.64, 7.71], [1.64, 6.43, 5.86], [4.67, 1.89, 3.1], [9.26, 0.6, 3.92], [6.82, 3.62, 1.11], [1.11, 6.6, 8.18], [3.13, 1.17, 5.98], [4.57, 1.43, 1.41], [7.1, 0.0, 6.61], [4.09, 9.26, 0.84], [8.09, 7.96, 1.51], [9.16, 3.46, 5.03], [2.98, 1.47, 0.73], [7.59, 4.69, 4.13], [9.26, 2.8, 0.46], [4.34, 7.29, 3.55], [6.19, 1.96, 0.89], [6.87, 6.89, 4.02], [3.79, 0.06, 7.1], [4.42, 1.85, 4.95], [9.08, 8.01, 7.04], [8.58, 5.48, 6.7], [9.27, 7.36, 3.92], [1.43, 8.92, 5.48], [1.56, 4.74, 0.63], [2.26, 2.21, 7.04], [2.49, 4.02, 4.99], [3.64, 2.78, 1.89], [7.7, 7.72, 6.11], [1.7, 1.18, 1.89], [8.59, 4.91, 9.06], [4.98, 0.61, 6.01], [9.01, 0.87, 2.22], [0.73, 6.31, 1.6], [6.07, 8.73, 3.09], [8.59, 0.94, 5.98], [3.97, 5.77, 5.9], [5.68, 5.47, 2.38], [2.3, 2.36, 8.79], [6.22, 2.52, 2.45], [3.31, 2.84, 5.86], [3.21, 7.82, 7.07], [8.18, 3.0, 7.35], [6.97, 3.0, 3.79], [3.16, 3.46, 7.63]], "H": [[8.3, 0.39, 4.78], [8.25, 6.26, 2.5], [4.98, 7.32, 1.54], [2.92, 7.65, 5.02], [4.93, 4.65, 3.08], [6.76, 8.09, 2.25], [5.67, 7.2, 8.95], [2.57, 4.49, 7.63], [3.35, 4.21, 3.94], [7.72, 5.93, 9.23], [3.95, 0.57, 8.22], [4.94, 8.87, 0.1], [3.14, 5.9, 9.06], [3.64, 9.15, 4.3], [3.75, 6.49, 4.2], [0.82, 6.47, 4.29], [2.67, 3.16, 2.46], [1.22, 2.71, 6.71], [1.14, 9.21, 9.08], [9.24, 5.45, 4.81], [0.58, 1.52, 4.25], [7.47, 7.39, 0.69], [6.66, 5.94, 6.2], [2.17, 1.32, 3.04], [2.89, 5.49, 2.8], [2.24, 0.64, 5.17], [8.86, 8.06, 8.23], [0.94, 3.79, 8.3]], "N": [[8.35, 3.49, 3.66], [2.0, 7.27, 1.72], [0.78, 8.66, 4.12], [5.66, 7.69, 4.17], [2.36, 7.32, 8.27], [0.47, 0.04, 6.57], [1.01, 4.9, 1.99], [5.88, 4.85, 1.03], [1.24, 3.42, 9.22], [6.84, 5.66, 3.33], [8.54, 4.89, 5.32], [1.21, 3.57, 4.42], [6.61, 2.94, 7.16], [8.21, 3.86, 0.74], [4.48, 3.67, 8.32], [6.64, 0.02, 8.03], [8.93, 7.03, 2.38], [8.45, 9.3, 1.19], [8.63, 4.39, 7.69], [2.59, 5.4, 5.62], [4.41, 6.95, 6.62], [8.61, 2.42, 6.0], [3.55, 8.65, 3.41], [5.05, 4.82, 5.66], [4.62, 6.63, 2.2], [8.01, 7.4, 4.66], [3.04, 5.32, 0.59], [0.54, 5.89, 0.03], [7.29, 6.41, 6.85], [8.75, 1.87, 8.56], [2.27, 7.76, 5.79], [0.42, 2.1, 1.78], [0.48, 6.51, 6.83]], "Si": [[0.92, 1.01, 8.0], [4.82, 3.65, 4.35], [7.49, 0.79, 9.31], [5.55, 2.3, 8.49], [5.5, 8.11, 5.86], [1.91, 8.77, 2.75], [4.32, 4.13, 0.71], [7.03, 1.02, 3.37], [2.51, 8.32, 0.34], [6.43, 6.05, 8.45], [5.61, 4.39, 7.21], [6.5, 1.92, 5.63], [0.57, 3.57, 2.86]]}}, "density": {"method": "It's an input.", "g_per_cm3": 2.8}, "pressure": {"method": "The static pressure at that density, in r²SCAN+rVV10 by our DFT code.", "known_error": "It was within 1.5 GPa of VASP's in 19 films. It depends on the quench, and isn't a prediction of a deposited film's stress.", "caution": "Some of these results are doubtful; see the notes after them.", "gpa": 15.0, "notes_on_the_results": {"caution": ["At this density the quenched network is strongly compressed, so the values below aren't those of a film that is free of stress."]}}, "thermal_conductivity": {"method": "Calculated by the harmonic theory of Allen and Feldman, in r²SCAN+rVV10 without spin, by our plane-wave PAW DFT code. That relaxed the cell's atoms again at its volume, to 0.003 eV/Å, and found its force constants by perturbation theory, at 500 eV and the k-point (¼, ¼, ¼). They were interpolated to 4×4×4 wavevectors, with the long-ranged forces of the Born charges. A mode's diffusivity sums its couplings to the others by the heat flux, and we gave that sum's delta function a Gaussian's standard deviation of 2.2 meV, which is four spacings of the lower half of the modes. The modes have Bose–Einstein statistics, and the structure is frozen at every temperature. Anharmonicity, the long free paths of sound waves, any electrons' heat and a film's interfaces are left out.", "known_error": "It failed its check, and can read far too low. For 17 films of silicon nitride, silicon and carbon at room temperature, it gave a median 0.7 of the measured value, and 0.4 to 1.0 for eight in ten. It told them apart no better than one constant does. Hydrogenated silicon came out at a third of the measured value, and a bulk diamond-like carbon at under a tenth. Three carbon films read 0.8 to 1.5 at room temperature, and 0.4 to 0.9 at 100 K.", "cautions": ["Some of these results are doubtful; see the notes after them."], "at_300_k_w_per_m_k": 1.42, "along_x_y_and_z_at_300_k_w_per_m_k": [1.45, 1.48, 1.33], "by_temperature_w_per_m_k": {"100 K": 0.438, "150 K": 0.754, "200 K": 1.02, "250 K": 1.24, "300 K": 1.42, "400 K": 1.66, "500 K": 1.82, "600 K": 1.92}, "notes_on_the_results": {"cautions": ["In this cell, halving or doubling the Gaussian changes the value at 100 K by 21%."]}}, "dielectric_response": {"method": "Perturbation theory in r²SCAN+rVV10 by our DFT code, on a shifted 2×2×2 mesh, with the ions' part from the harmonic modes at Γ. One soft mode can dominate that part in a cell.", "known_error": "These weren't checked against measurements, and defect levels in a quenched cell's gap can inflate them. In 16 cells the electronic constant was a median 7% above that of a method in VASP, and the static one 11%.", "electronic_dielectric_constant": 8.02, "static_dielectric_constant": 18.6, "mean_born_charges_e": {"B": 0.99, "H": -0.19, "N": -2.44, "Si": 3.02}}, "run_times": ["r²SCAN+rVV10 relaxation, perturbation theory with a field and Allen–Feldman sums in our DFT code (121 atoms): 425 s on 16 vCPUs (AMD EPYC)."]}